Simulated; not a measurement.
{"formula": "Li2ZnSnSe4", "space_group": "Pc", "property": "point defect", "of": {"defect": "F on Se's site", "site": ["Se", "2a", 0.382, 0.3277, 0.2515]}, "method": {"name": "HSE06 supercell at one k-point, with the atoms held where r²SCAN left them after a search in PBEsol, and corrected for its size", "program": "VASP 6.6.1, with our DFT code for the band gap and the permittivities, and pydefect 0.10.1 for the correction"}, "notes": ["Only the nearest neighbours are listed, so longer bonds may be left out.", "The remaining notes are on the crystal's structure and ground state.", "The gap in r²SCAN is typically 20 to 30% too narrow, by our tests."], "caution": "Some of these results are doubtful; see the notes after them.", "values": {"host_band_gap_eV": 2.57, "stable_charges": [1, -1], "transition_levels": [{"charges": "+1/-1", "above_valence_band_eV": 1.47, "below_conduction_band_eV": 1.1}]}, "structure": {"cell": {"a": 6.732, "b": 7.068, "c": 10.738, "beta": 128.78}, "sites": [["Li", "2a", 0, 0.1598, 0], ["Li", "2a", 0.2534, 0.335, 0.755], ["Zn", "2a", 0.7475, 0.3249, 0.2509], ["Sn", "2a", 0.4995, 0.1729, 0.5028], ["Se", "2a", 0.1166, 0.1822, 0.4982], ["Se", "2a", 0.382, 0.3277, 0.2515], ["Se", "2a", 0.6275, 0.1673, 0.0086], ["Se", "2a", 0.8689, 0.3455, 0.7507]], "relaxed_in": "r²SCAN", "starting_structure": "a measured one from the Crystallography Open Database"}, "ground_state": {"method": "r²SCAN", "program": "our DFT code", "energy_above_hull_meV_per_atom": 0, "magnetic_order": "none"}, "notes_on_the_results": {"notes": ["Charges from +1 to −1 were calculated, in a supercell of 48 atoms whose images lie 9.8 Å apart. There, at one mean-value k-point, away from Γ, VASP relaxed 14 defect structures with PBEsol, and then, with r²SCAN, the best at each charge that the defect held. A relaxation stops, often at its first step in the second functional, once it is predicted to gain under 4 meV more in the first or 8 meV in the second, and that gain is counted. One that runs out of steps may have up to 50 meV left. The size correction (after Kumagai and Oba) uses a static permittivity of 7.5 to 8.3 by axis. Of three sites it is on the one that is lowest at a charge of +1, by 0.07 and 0.16 eV in PBEsol. Its other charges were started only there, and on another site its levels may differ. Of the four sites that Se has, only three were calculated.", "VASP then ran HSE06 on three of the defect's structures and on the perfect cell, with the atoms held. Those are the states that were stable in r²SCAN or might become so, and the hybrid hasn't tested any other charge. The valence-band top is the perfect cell's highest level, moved by r²SCAN's step from its k-point to the true top, and the gap of 2.6 eV is HSE06's by our DFT code. These values leave out spin–orbit coupling, which narrows the ground state's gap by 0.10 eV.", "As the Fermi level rises through the gap, the defect's charge goes from +1 to −1. (+1/−1) lies 1.47 eV above the valence-band top and 1.10 eV below the conduction-band bottom. It takes more than one electron at once (negative U), and there the charge 0 lies 0.10 eV higher.", "Counting from the valence-band top, the study from r²SCAN's energies, in the same gap, has (+1/−1) at 1.35 eV.", "At a charge of +1, it has 2 Li at 1.99 to 2.19 Å and 1 Sn at 2.11 Å, where Se had 1 Zn at 2.46 Å, 2 Li at 2.54 to 2.57 Å and 1 Sn at 2.54 Å (of which 1 Zn is now 4.15 Å away), and lies 0.8 Å off the site, and one Zn atom has moved 1.0 Å away from the defect's site. At a charge of −1, it has 2 Li at 1.85 to 1.88 Å and 1 Zn at 2.08 Å, where Se had 1 Zn at 2.46 Å, 2 Li at 2.54 to 2.57 Å and 1 Sn at 2.54 Å (of which 1 Sn is now 3.18 Å away), and lies 1.0 Å off the site, and one Li atom has moved 0.8 Å towards the defect's site.", "HSE06 often makes so wide a gap too narrow, by a few tenths of an eV or, in the widest, by over 2 eV, so levels may lie further from one edge or both than is given, and one just inside the true gap may be missed."], "on_the_method": {"known_error": "Twenty donors' levels were 0.13 eV from measured ones on average, but the eight deeper than 0.1 eV were 0.3 off and the worst 1.2."}}, "run_times": {"this_property": ["Our DFT code, r²SCAN single point (16 atoms, 36 k-points): 26 s on 4 vCPUs (Intel Xeon).", "Our DFT code, HSE06 single point with band energies (16 atoms, 36 k-points, bands at 3 k-points): 4.6 min on 16 vCPUs (Intel Xeon).", "Our DFT code, r²SCAN single point with band energies (16 atoms, 54 k-points, bands at 4 k-points): 28 s on 4 vCPUs (Intel Xeon).", "Our DFT code, r²SCAN DFPT Γ-point phonons, permittivity and Born charges with their ground state (16 atoms, 36 k-points, further k-points of its own for the field's response): 2.0 min on 16 vCPUs (AMD EPYC).", "pydefect, finite-size charge corrections, 14 runs: 2 to 3 s each on 4 vCPUs, summing to 31 s.", "Its runs, timed or not, include those on the perfect crystal, and the semilocal search for the defect's structures."]}}